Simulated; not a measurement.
{"formula": "La2Ga2Se", "space_group": "R-3m", "property": "plasma frequency and Fermi velocity", "method": {"name": "r²SCAN+rVV10", "program": "The DFT code and BoltzTraP2 26.3.1", "known_error": "In our tests on 28 metals, its plasma frequencies missed the measured ones by 13% in the median and were mostly too high, most of all in the magnets Fe and FeSn, at 1.7 and 2.6 times the measured."}, "notes": ["BoltzTraP2 interpolated the bands from 512 irreducible k-points. The sums over the Fermi surface are at 300 K, without spin–orbit coupling. The plasma frequency is Drude's, unscreened. All electrons are taken to have one mean free path λ, which isn't calculated. Correlations that make electrons heavier are left out."], "structure": {"cell": {"a": 4.277, "c": 24.224}, "sites": [["La", "6c", 0, 0, 0.4096], ["Ga", "6c", 0, 0, 0.1767], ["Se", "3a", 0, 0, 0]], "relaxed_in": "r²SCAN+rVV10", "starting_structure": "a calculated one from the Alexandria database"}, "values": {"plasma_frequency_eV": 2.67, "rms_fermi_velocity_1e5_m_per_s": 4.51, "resistivity_times_mean_free_path_1e-16_ohm_m2": 32.9, "lowest_plasma_frequency_eV": 2.44, "highest_plasma_frequency_eV": 3.07, "resistivity_times_mean_free_path_along_best_axis_1e-16_ohm_m2": 25.0, "resistivity_times_mean_free_path_along_worst_axis_1e-16_ohm_m2": 39.0}, "ground_state": {"method": "r²SCAN+rVV10", "program": "dft", "energy_above_hull_meV_per_atom": 0, "magnetic_order": "none"}, "notes_on_the_results": {"notes": ["The plasma frequency is 2.44 eV in the ab plane and 3.07 along c, with a root mean square of 2.67. On their own k-mesh, these sums have 0.34 states per eV and atom at the Fermi level.", "The resistivity times λ is 39.0 × 10⁻¹⁶ Ω m² in the ab plane and 25.0 along c, with a harmonic mean of 32.9."]}, "run_times": {"this_property": ["r²SCAN+rVV10 single point with band energies, 2 runs (5 atoms, 392 k-points): 11 s (bands at 80 k-points) and 13 s (bands at 169 k-points) on 4 vCPUs (AMD EPYC).", "r²SCAN+rVV10 single point with band energies, 3 runs (5 atoms, 392 k-points): from 9 s to 14 s (both of those: bands at 320 k-points) on 16 vCPUs (AMD EPYC), summing to 36 s.", "BoltzTraP2, band interpolation and Boltzmann transport, 3 runs (5 atoms, 4 bands): from 4 s (80 irreducible k-points) to 4 s (512 irreducible k-points) on 4 vCPUs (AMD EPYC), summing to 12 s.", "Together these used 12 vCPU-minutes."]}}